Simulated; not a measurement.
{"material": "amorphous Hf₈₃Al₁₇ oxynitride with 5% N", "nominal_atomic_percent": {"Al": 5.93, "Hf": 28.94, "N": 3.26, "O": 61.88}, "how_its_cells_were_made": "The learned potential PET-MAD-S 1.6 cooled 6 melts of about 100 atoms (starting temperature 4300 to 4500 K) at 95 to 99 K/ps, with its pressure corrected to DFT's, to 45% of their starting temperature, and then to 300 K in a few ps. VASP, in r²SCAN+rVV10 without spin, then relaxed each glass's atoms and volume at 0 K. Springs kept the hot anions from pairing. So fast a quench leaves more disorder than a real glass has, and the composition may really crystallise or unmix.", "cell": "Number 1 of 6. One cell's values scatter about the glass's.", "atoms_in_the_cell": {"Al": 6, "Hf": 30, "N": 4, "O": 63}, "structure": {"method": "A learned potential's quench, last relaxed in r²SCAN+rVV10 by our DFT code.", "cubic_cell_side_angstrom": 10.563, "positions_angstrom": {"Al": [[8.03, 2.91, 3.32], [7.81, 3.97, 0.46], [10.56, 2.75, 10.01], [8.74, 7.09, 10.16], [6.31, 2.81, 5.36], [3.38, 2.67, 5.02]], "Hf": [[0.39, 9.26, 0.17], [9.5, 0.24, 8.54], [8.51, 5.33, 5.26], [3.76, 0.47, 10.2], [6.77, 9.71, 10.46], [2.51, 0.2, 2.63], [3.5, 3.11, 8.27], [8.17, 8.46, 2.56], [3.38, 7.9, 1.1], [10.01, 2.75, 6.72], [10.28, 7.84, 7.5], [0.07, 5.68, 1.54], [2.64, 3.3, 1.23], [0.26, 8.15, 4.37], [4.79, 0.21, 6.97], [4.29, 8.17, 8.55], [8.85, 0.96, 1.17], [6.19, 5.91, 2.96], [5.72, 1.15, 2.42], [1.53, 0.29, 5.87], [4.69, 8.56, 4.45], [0.41, 2.56, 3.64], [2.8, 5.78, 3.28], [8.08, 0.09, 5.43], [7.06, 7.94, 7.22], [1.53, 5.07, 6.37], [5.32, 5.61, 10.3], [4.86, 5.55, 6.24], [7.09, 2.47, 8.19], [1.96, 5.63, 9.51]], "N": [[3.45, 6.91, 9.8], [2.0, 6.31, 1.31], [2.32, 9.76, 0.79], [7.25, 10.28, 1.87]], "O": [[7.91, 3.48, 6.35], [1.53, 3.82, 8.13], [0.01, 7.22, 10.4], [1.23, 9.87, 3.89], [3.86, 4.28, 2.44], [4.66, 6.32, 4.32], [5.56, 0.76, 0.39], [3.43, 10.02, 8.39], [9.34, 1.69, 2.89], [7.49, 7.76, 0.69], [3.41, 5.25, 7.64], [6.33, 9.47, 5.65], [4.9, 6.64, 1.47], [7.72, 0.99, 9.59], [8.78, 9.34, 9.91], [1.3, 1.84, 1.92], [8.66, 9.32, 7.09], [6.78, 4.2, 4.16], [5.39, 3.7, 6.85], [7.16, 2.57, 1.78], [9.27, 2.97, 0.64], [2.26, 1.57, 4.23], [3.77, 1.64, 1.66], [10.05, 4.84, 6.53], [8.56, 7.09, 8.4], [5.93, 6.82, 8.76], [0.81, 8.99, 6.19], [6.3, 1.39, 6.52], [0.6, 1.08, 7.49], [6.04, 9.44, 8.25], [6.75, 3.96, 9.53], [8.97, 9.28, 4.26], [1.09, 3.28, 5.51], [8.56, 1.23, 7.05], [4.64, 7.65, 6.57], [10.22, 1.22, 5.17], [3.27, 4.45, 5.19], [4.8, 8.99, 10.46], [6.55, 4.95, 1.24], [10.47, 0.9, 10.28], [6.25, 8.06, 3.29], [8.91, 5.46, 0.36], [0.96, 4.14, 0.09], [4.96, 1.65, 8.64], [4.46, 10.18, 3.11], [2.59, 2.08, 9.85], [4.91, 2.26, 4.31], [9.82, 9.74, 1.7], [9.51, 7.15, 5.69], [1.16, 6.53, 7.87], [1.46, 6.43, 4.79], [9.37, 3.96, 3.9], [1.22, 4.33, 2.77], [3.25, 1.82, 6.62], [7.27, 1.59, 4.26], [3.52, 9.96, 5.62], [8.05, 6.37, 3.44], [3.13, 7.92, 3.18], [9.42, 2.81, 8.66], [0.41, 9.3, 8.72], [3.73, 4.3, 10.1], [10.18, 7.32, 2.62], [6.84, 6.22, 6.13]]}}, "density": {"method": "The volume that VASP's r²SCAN+rVV10 gave after the learned potential's quench.", "known_error": "It was 4% from the measured density (root mean square) in 45 oxide glasses and dense films.", "g_per_cm3": 9.27}, "thermal_conductivity": {"method": "Calculated by the harmonic theory of Allen and Feldman, in r²SCAN+rVV10 without spin, by our plane-wave PAW DFT code. That relaxed the cell's atoms again at its volume, to 0.003 eV/Å, and found its force constants by perturbation theory, at 500 eV and Γ. They were interpolated to 4×4×4 wavevectors, with the long-ranged forces of the Born charges. A mode's diffusivity sums its couplings to the others by the heat flux, and we gave that sum's delta function a Gaussian's standard deviation of 1.2 meV, which is four spacings of the lower half of the modes. The modes have Bose–Einstein statistics, and the structure is frozen at every temperature. Anharmonicity, the long free paths of sound waves, any electrons' heat and a film's interfaces are left out.", "known_error": "It usually reads low, and it failed its check on films. For about 55 bulk oxide glasses at room temperature, it gave a median 0.8 of the measured value, and 0.65 to 1.1 for eight in ten. About a quarter of those were measured as diffusivities, which we multiplied by our own heat capacities. For 19 oxide and nitride films the median was 0.8 too, but that range was 0.5 to 1.6, and it predicted the changes between one laboratory's films no better than assuming none. In–Zn and In–Ga–Zn oxides read 0.45 to 0.75, and no oxide of Hf or Zr could be checked. Other temperatures are nearly unchecked, and the cold values can be much lower still, as Si₃N₄'s was at 100 K.", "at_300_k_w_per_m_k": 0.886, "along_x_y_and_z_at_300_k_w_per_m_k": [0.882, 0.877, 0.899], "by_temperature_w_per_m_k": {"100 K": 0.393, "150 K": 0.568, "200 K": 0.707, "250 K": 0.811, "300 K": 0.886, "400 K": 0.98, "500 K": 1.03, "600 K": 1.06}}, "dielectric_response": {"method": "Perturbation theory in r²SCAN+rVV10 by our DFT code, on a shifted 2×2×2 mesh, with the ions' part from the harmonic modes at Γ. One soft mode can dominate that part in a cell.", "known_error": "These weren't themselves checked against measurements. In 356 oxide cells both constants were a median 2% above those of a method in VASP, whose static constant erred by about 25% against measured oxides. That one was 1.6 to 1.8 times too high for five of nine films with much La or Zr, and only 0.4 to 0.6 of the four highest measured constants, those of Nb₂O₅, SrTa₂O₆, LaLuO₃ and a bismuth borate.", "electronic_dielectric_constant": 4.57, "static_dielectric_constant": 21.5, "mean_born_charges_e": {"Al": 3.13, "Hf": 4.95, "N": -3.09, "O": -2.46}}, "run_times": ["r²SCAN+rVV10 relaxation, perturbation theory with a field and Allen–Feldman sums in our DFT code (103 atoms): 903 s on 16 vCPUs (AMD EPYC)."]}